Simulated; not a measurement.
{"formula": "LiBaAcO3", "space_group": "Cmcm", "property": "relaxed structure and formation energy", "method": {"name": "r²SCAN", "program": "dft", "known_error": "On oxides and halides in our tests, it missed measured formation enthalpies by 0.07 eV per atom and volumes by 1% on average."}, "notes": ["A learned potential took the relaxation's first steps, and DFT finished it. No distortion of lower symmetry was looked for, except any that an order of spins or orbitals brings, so the crystal may be unstable against one.", "The values with spin–orbit coupling rest on a further run, with no atom moved. All the others leave it out.", "The hull is built from a list of measured and predicted phases of these elements, in the same method. Most of those were relaxed by a learned potential and then loosely by DFT, which in a few left the potential's cell as it was.", "A label such as O1 counts that element's sites, in the structure's order.", "The formation energy is relative to bcc Li, bcc Ba, fcc Ac and O₂ molecules.", "Our list of phases has no other structure of this formula, so none was compared.", "Actinium has no stable isotope, so this crystal is radioactive.", "The gap in r²SCAN is typically 20 to 30% too narrow, by our tests.", "With spin–orbit coupling a gap in r²SCAN is usually too narrow, so it needn't be nearer the real one than the gap without."], "values": {"formation_energy_eV_per_atom": -2.849, "energy_above_hull_meV_per_atom": 66, "cohesive_energy_eV_per_atom": 5.46, "band_gap_eV": 3.39, "gap_is_direct": false, "least_direct_gap_eV": 3.66, "density_g_per_cm3": 6.63, "volume_Å3_per_atom": 17.5, "magnetic_order": "none", "formation_energy_with_spin_orbit_eV_per_atom": -2.849, "band_gap_with_spin_orbit_eV": 3.14, "least_direct_gap_with_spin_orbit_eV": 3.51, "dimensions_of_bonding": 3, "is_polar": false, "nearest_neighbours_Å": {"Li–O": 1.89, "Ac–O": 2.51, "Ba–O": 2.81}, "neighbours": {"Li": "4 O (2 at 1.89 and 2 at 2.17 Å, the nearest two 111° apart) [LiO₄ tetrahedron, uneven bonds, angles 107 to 118°]", "Ba": "9 O (6 at 2.81 to 2.84 and 3 at 3.63 to 3.66 Å) and 3 Li (2 at 3.16 and 1 at 3.22 Å)", "Ac": "6 O (4 at 2.51 and 2 at 2.56 Å) [AcO₆ octahedron, angles 80 to 100°]", "O1": "2 Li at 2.17 Å (118° apart), 2 Ac at 2.56 Å and 2 Ba at 2.81 Å", "O2": "1 Li at 1.89 Å, 2 Ac at 2.51 Å and 3 Ba (2 at 2.84 and 1 at 3.63 Å)"}, "shortest_distances_of_other_pairs_Å": {"Li–Ac": 3.09, "Li–Li": 3.73, "Ba–Ba": 3.73, "Ac–Ac": 3.73, "Ba–Ac": 3.79}, "lowest_mixture_of_other_formulas": [{"formula": "Ac2O3", "space_group": "P-3m1", "share_of_atoms": 0.417, "formation_energy_eV_per_atom": -3.6, "structure_is_from": "the Materials Project"}, {"formula": "BaO", "space_group": "Fm-3m", "share_of_atoms": 0.333, "formation_energy_eV_per_atom": -2.759, "structure_is_from": "the Materials Project"}, {"formula": "Li2O", "space_group": "Fm-3m", "share_of_atoms": 0.25, "formation_energy_eV_per_atom": -1.982, "structure_is_from": "the Materials Project"}], "energy_above_that_mixture_meV_per_atom": 66}, "structure": {"cell": {"a": 3.728, "b": 11.529, "c": 9.774}, "sites": [["Li", "4c", 0, 0.4698, 0.25], ["Ba", "4c", 0, 0.7489, 0.25], ["Ac", "4a", 0, 0, 0], ["O", "4c", 0, 0.0668, 0.25], ["O", "8f", 0, 0.3765, 0.0907]], "relaxed_in": "r²SCAN", "before_relaxation": {"source": "a calculated one from the Alexandria database", "space_group": "Cmcm", "cell": {"a": 3.75, "b": 11.712, "c": 9.807}, "sites": [["Li", "4c", 0, 0.4719, 0.25], ["Ba", "4c", 0, 0.7491, 0.25], ["Ac", "4a", 0, 0, 0], ["O", "4c", 0, 0.0677, 0.25], ["O", "8f", 0, 0.378, 0.0886]]}}, "notes_on_the_results": {"notes": ["Through its 4 O, Li shares faces with 2 Ba, edges with 1 Ba and 4 Ac, and corners with 2 Li (Li–O–Li 118°) and 4 Ba. Through its 9 O, Ba shares faces with 2 Li, 2 Ba and 2 Ac, edges with 1 Li, 4 Ba and 4 Ac, and corners with 4 Li, 4 Ba and 4 Ac. Through its 6 O, Ac shares faces with 2 Ba, edges with 4 Li, 4 Ba and 2 Ac, and corners with 4 Ba and 2 Ac (Ac–O–Ac 145°).", "No moments survive from a start with parallel spins.", "The band gap is indirect, from a point near k = (0.46, 0, 0) to the zone-boundary point k = (0, 1, 0). The least direct gap lies at the zone-boundary point k = (0, 1, 0). Here k is in the reciprocal axes of the conventional cell."]}, "run_times": {"relaxation_and_ground_state": ["The learned potential PET-MAD, first guess at the structure, which DFT may not use (12 atoms): 12 s on 4 vCPUs (Intel Xeon).", "r²SCAN single point, 3 runs (12 atoms): from 12 s (40 k-points) to 36 s (192 k-points) on 4 vCPUs (Intel Xeon), summing to 83 s.", "r²SCAN relaxation (12 atoms, 48 k-points, 6 steps): 56 s on 4 vCPUs (Intel Xeon).", "r²SCAN single point with band energies, 3 runs (12 atoms, 48 k-points): from 21 s (bands at 7 k-points) to 29 s (bands at 82 k-points) on 4 vCPUs (Intel Xeon), summing to 75 s.", "r²SCAN+SOC single point with band energies, 2 runs (12 atoms, 40 k-points): 26 s (bands at 12 k-points) and 3.5 min (with a search for the band edges over many further k-points) on 16 vCPUs (Intel Xeon).", "Together these used 78 vCPU-minutes."]}}